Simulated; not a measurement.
{"formula": "C6H4Cl3NO2S", "space_group": "P2_1/c", "property": "orbital make-up of the electronic states", "method": {"name": "r²SCAN+rVV10, with Löwdin's projections of the states", "program": "our DFT code", "known_error": "In our tests on 61 crystals, our DFT code and VASP agreed within 0.05 eV on a centre and 1 point on a share nine times in ten, but another choice of orbitals often changes a share by 10 to 60% of itself, and typically moves a centre by 0.1 eV, or by 0.3 for an early metal's d and 0.7 for a metal's p."}, "notes": ["Our DFT code projects the states on free atoms' orbitals, made orthogonal by Löwdin's method, and our own script averages over energy, so counts and shares are approximate.", "A shell's centre is the mean energy of the middle 80% of its filled states, over all its element's atoms, and its marks are the means around their 10% and 90% points. Its count includes its share of the bonds, so a formally empty shell has one too.", "What a shell has below the lowest energy that is counted, as in the 2s bands of N, O and F, is left out, so its count can be short.", "Energies are from the valence-band top, and states are counted down to −12 eV. A shell may have gaps between its marks, so its centre is a mean and needn't be a level. Weight in a distant band can pull a mark far out, and the centre too.", "The shares of the highest filled and the lowest empty state are means over any states that are degenerate with them. Those within 0.3 eV can differ, since a flatter band nearby can outweigh that state.", "The rest of the states lies in shells that aren't named, such as most elements' outer s, or in no orbital, as between the atoms.", "The remaining notes are on the crystal's structure and ground state.", "In a crystal of molecules, the gap in r²SCAN+rVV10 was typically 35 to 45% narrower than by G₀W₀ in our tests."], "structure": {"cell": {"a": 6.621, "b": 15.682, "c": 10.142, "beta": 119.93}, "sites": [["C", "4e", 0.0411, 0.0247, 0.208], ["C", "4e", 0.0577, 0.1123, 0.2363], ["C", "4e", 0.1287, 0.5314, 0.8295], ["C", "4e", 0.1562, 0.1449, 0.3834], ["C", "4e", 0.2312, 0.0016, 0.4765], ["C", "4e", 0.2444, 0.0887, 0.5047], ["H", "4e", 0.0362, 0.5003, 0.4066], ["H", "4e", 0.1188, 0.5995, 0.8107], ["H", "4e", 0.1648, 0.213, 0.4022], ["H", "4e", 0.3214, 0.1122, 0.62], ["O", "4e", 0.0489, 0.2329, 0.6387], ["O", "4e", 0.0395, 0.6461, 0.5422], ["N", "4e", 0.3481, 0.6992, 0.4866], ["S", "4e", 0.0437, 0.6837, 0.4148], ["Cl", "4e", 0.3455, 0.5678, 0.1286], ["Cl", "4e", 0.3885, 0.7377, 0.3399], ["Cl", "4e", 0.4979, 0.6028, 0.5554]], "relaxed_in": "r²SCAN+rVV10", "starting_structure": "a measured one from the Crystallography Open Database"}, "values": {"filled_shells": {"C 2p": {"electrons_per_atom": 2.8, "centre_eV": -4.37, "lower_mark_eV": -9.3, "upper_mark_eV": -0.5}, "H 1s": {"electrons_per_atom": 0.7, "centre_eV": -5.39, "lower_mark_eV": -9.6, "upper_mark_eV": -2.9}, "O 2p": {"electrons_per_atom": 4.7, "centre_eV": -3.49, "lower_mark_eV": -6.9, "upper_mark_eV": -1.8}, "N 2p": {"electrons_per_atom": 3.1, "centre_eV": -4.71, "lower_mark_eV": -8.0, "upper_mark_eV": -0.4}, "S 3p": {"electrons_per_atom": 1.5, "centre_eV": -6.85, "lower_mark_eV": -9.8, "upper_mark_eV": -3.3}, "Cl 3p": {"electrons_per_atom": 4.9, "centre_eV": -2.71, "lower_mark_eV": -6.5, "upper_mark_eV": -0.7}}, "shares_within_0.3_eV_of_the_valence_band_top_percent": {"C 2p": 50, "Cl 3p": 36, "N 2p": 10, "O 2p": 2, "the rest": 2}, "shares_within_0.3_eV_of_the_conduction_band_bottom_percent": {"Cl 3p": 49, "N 2p": 22, "O 2p": 4, "C 2p": 1, "S 3p": 1, "the rest": 23}, "shares_of_the_highest_filled_state_percent": {"C 2p": 52, "Cl 3p": 29, "N 2p": 16, "O 2p": 1, "the rest": 2}, "shares_of_the_lowest_empty_state_percent": {"Cl 3p": 48, "N 2p": 22, "O 2p": 5, "C 2p": 2, "S 3p": 1, "the rest": 22}}, "ground_state": {"method": "r²SCAN+rVV10", "program": "our DFT code", "energy_above_hull_meV_per_atom": 414, "magnetic_order": "none"}, "notes_on_the_results": {"notes": ["The remaining notes are on the crystal's structure and ground state.", "Its volume ends 8% smaller than in the measured structure from which it began. The calculation leaves out thermal and zero-point expansion."]}, "run_times": {"this_property": ["Our DFT code, r²SCAN+rVV10 single point with density of states (68 atoms, 36 k-points, 252-point k-mesh for the density of states): 6.3 min on 16 vCPUs (Intel Xeon)."]}}